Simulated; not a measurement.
{"series": "β-Hydride elimination from OiPr in B(OiPr)Z2, in the gas", "what_changes": "the ligand Z, which stays", "about": "These values are gathered from the members' own records, and the series may have further members that aren't given here. A pair of members is compared in the methods that have both. The methods disagree on it if two put it in opposite orders, each by more than any stated margin, and it's otherwise too close to tell if one is within that margin. Signs are counted likewise. A percentage is null where the mean size is within the margin. Agreement between methods doesn't show that they're right.", "quantities": [{"quantity": "the reaction's enthalpy at 298 K, in kJ/mol", "methods_and_checks": ["Single points, in Gaussian bases, on PBE0-D3(BJ) structures, with shared vibrational and spin–orbit terms. CCSD(T) is in a triple-zeta basis, with MP2's correction to quadruple zeta. A member may never have been made. The check that follows covers only the members that are marked as within it. On 16 measured enthalpies of reductive elimination (of H2, CH4, SiH4 or a halogen, mostly from groups 13 and 14), ωB97M-V is off by a mean of 11 kJ/mol (3.7%), and passes the marks that were set beforehand."], "members": [{"member": "BH2(OiPr) (Z = H)", "ωB97M-V": 204.2, "PBE0-D3(BJ)": 210.4, "r²SCAN-D4": 205.7, "ωB97M(2)": 205.1, "CCSD(T)": 205.2}, {"member": "BMe2(OiPr) (Z = Me)", "ωB97M-V": 193.1, "PBE0-D3(BJ)": 195.7, "r²SCAN-D4": 191.5, "ωB97M(2)": 194.5, "CCSD(T)": 197.0}, {"member": "BCl2(OiPr) (Z = Cl)", "ωB97M-V": 188.7, "PBE0-D3(BJ)": 191.3, "r²SCAN-D4": 188.0, "ωB97M(2)": 188.6, "CCSD(T)": 189.4}, {"member": "B(OiPr)3 (Z = OiPr, isopropoxo)", "ωB97M-V": 174.4, "PBE0-D3(BJ)": 174.8, "r²SCAN-D4": 172.7, "ωB97M(2)": 172.4, "CCSD(T)": 176.4}], "agreement": {"margin": 4.0, "all methods": {"on_each_member's_sign": {"agree": 4, "disagree": 0}, "on_each_pair's_order": {"agree": 5, "disagree": 0, "too_close_to_tell": 1}}, "PBE0-D3(BJ) against ωB97M-V": {"on_each_member's_sign": {"agree": 4, "disagree": 0}, "on_each_pair's_order": {"agree": 6, "disagree": 0}, "mean_difference": 2.95, "mean_absolute_difference_as_percent_of_the_mean_size": 1.6, "mean_absolute_difference_in_changes_between_members_as_percent_of_their_mean_size": 18.6}, "r²SCAN-D4 against ωB97M-V": {"on_each_member's_sign": {"agree": 4, "disagree": 0}, "on_each_pair's_order": {"agree": 5, "disagree": 0, "too_close_to_tell": 1}, "mean_difference": -0.625, "mean_absolute_difference_as_percent_of_the_mean_size": 0.7, "mean_absolute_difference_in_changes_between_members_as_percent_of_their_mean_size": 11.2}, "ωB97M(2) against ωB97M-V": {"on_each_member's_sign": {"agree": 4, "disagree": 0}, "on_each_pair's_order": {"agree": 6, "disagree": 0}, "mean_difference": 0.05, "mean_absolute_difference_as_percent_of_the_mean_size": 0.6, "mean_absolute_difference_in_changes_between_members_as_percent_of_their_mean_size": 11.9}, "CCSD(T) against ωB97M-V": {"on_each_member's_sign": {"agree": 4, "disagree": 0}, "on_each_pair's_order": {"agree": 6, "disagree": 0}, "mean_difference": 1.9, "mean_absolute_difference_as_percent_of_the_mean_size": 1.0, "mean_absolute_difference_in_changes_between_members_as_percent_of_their_mean_size": 11.3}}}, {"quantity": "the saddle point's enthalpy over the separate reactants at 298 K, in kJ/mol", "methods_and_checks": ["Single points, in Gaussian bases, on PBE0-D3(BJ) structures, with shared vibrational and spin–orbit terms. CCSD(T) is in a triple-zeta basis, with MP2's correction to quadruple zeta. A member may never have been made. The check that follows covers only the members that are marked as within it. A check on 9 measured activation energies (of β-hydride elimination from alkyls of B, Al and Ga, and of the decay of SiH4, Si2H6 and GeH4) missed its marks, as only 5 gave a saddle in PBE0. With ωB97M-V added for such saddles, 9 of the same cases give one, and ωB97M-V is off by a mean of 10 kJ/mol (6.3%), and most on Si2H6, whose saddle lies under its products. Its changes between like molecules are 83% off, and too few are clear for a verdict."], "members": [{"member": "BH2(OiPr) (Z = H)", "note": "In enthalpy the saddle lies below the separate products, so parting those takes more than this barrier.", "ωB97M-V": 182.5, "PBE0-D3(BJ)": 180.0, "r²SCAN-D4": 172.5, "ωB97M(2)": 187.6, "CCSD(T)": 192.6}, {"member": "BMe2(OiPr) (Z = Me)", "ωB97M-V": 202.7, "PBE0-D3(BJ)": 200.5, "r²SCAN-D4": 193.6, "ωB97M(2)": 205.9, "CCSD(T)": 209.0}, {"member": "BCl2(OiPr) (Z = Cl)", "ωB97M-V": 204.9, "PBE0-D3(BJ)": 202.2, "r²SCAN-D4": 198.3, "ωB97M(2)": 211.2, "CCSD(T)": 216.6}, {"member": "B(OiPr)3 (Z = OiPr, isopropoxo)", "ωB97M-V": 270.9, "PBE0-D3(BJ)": 267.1, "r²SCAN-D4": 259.4, "ωB97M(2)": 276.1, "CCSD(T)": 280.8}], "agreement": {"margin": 4.0, "all methods": {"on_each_member's_sign": {"agree": 4, "disagree": 0}, "on_each_pair's_order": {"agree": 5, "disagree": 0, "too_close_to_tell": 1}}, "PBE0-D3(BJ) against ωB97M-V": {"on_each_member's_sign": {"agree": 4, "disagree": 0}, "on_each_pair's_order": {"agree": 5, "disagree": 0, "too_close_to_tell": 1}, "mean_difference": -2.8, "mean_absolute_difference_as_percent_of_the_mean_size": 1.3, "mean_absolute_difference_in_changes_between_members_as_percent_of_their_mean_size": 1.9}, "r²SCAN-D4 against ωB97M-V": {"on_each_member's_sign": {"agree": 4, "disagree": 0}, "on_each_pair's_order": {"agree": 5, "disagree": 0, "too_close_to_tell": 1}, "mean_difference": -9.3, "mean_absolute_difference_as_percent_of_the_mean_size": 4.3, "mean_absolute_difference_in_changes_between_members_as_percent_of_their_mean_size": 5.8}, "ωB97M(2) against ωB97M-V": {"on_each_member's_sign": {"agree": 4, "disagree": 0}, "on_each_pair's_order": {"agree": 5, "disagree": 0, "too_close_to_tell": 1}, "mean_difference": 4.95, "mean_absolute_difference_as_percent_of_the_mean_size": 2.3, "mean_absolute_difference_in_changes_between_members_as_percent_of_their_mean_size": 3.5}, "CCSD(T) against ωB97M-V": {"on_each_member's_sign": {"agree": 4, "disagree": 0}, "on_each_pair's_order": {"agree": 5, "disagree": 0, "too_close_to_tell": 1}, "mean_difference": 9.5, "mean_absolute_difference_as_percent_of_the_mean_size": 4.4, "mean_absolute_difference_in_changes_between_members_as_percent_of_their_mean_size": 6.1}}}]}